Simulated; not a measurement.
{"formula": "La2AuP2O", "space_group": "C2/m", "property": "vacancy", "of": {"defect": "Au vacancy", "charge": 0}, "method": {"name": "r²SCAN supercell, relaxed in a fixed cell", "program": "dft", "known_error": "In 25 pure metals the vacancy's energy was 0.3 eV from the measured one on average and up to 1.1 eV off; no alloy or metallic compound was checked, and of magnetic compounds only two oxides, whose O vacancies were 0.3 and 0.9 eV too high."}, "notes": ["It is in a supercell of 60 atoms that repeats every 10.1 Å.", "Its cell was run without spin, so no moment was looked for. The defect shifts the Fermi level of so small a cell, so the energy can lie 0.5 eV above a lone defect's.", "In the compound the chemical potential of Au is at most its element's, and wherever it is lower, the vacancy costs less by as much.", "The values leave out spin–orbit coupling."], "caution": "The crystal's structure or ground state is in some doubt; see the notes after the results.", "structure": {"cell": {"a": 15.456, "b": 4.281, "c": 10.099, "beta": 130.46}, "sites": [["La", "4i", 0.1323, 0, 0.4522], ["La", "4i", 0.174, 0, 0.1147], ["Au", "4i", 0.413, 0, 0.2023], ["P", "4i", 0.1456, 0, 0.7674], ["P", "4i", 0.4537, 0, 0.8585], ["O", "4i", 0.2767, 0, 0.4243]], "relaxed_in": "r²SCAN", "starting_structure": "a calculated one from the Materials Project"}, "values": {"formation_energy_with_its_atom_put_in_its_element_eV": 0.79, "the_same_with_no_atom_moved_eV": 1.06, "element_as": "fcc Au (space group Fm-3m)", "change_of_net_moment_muB": null}, "ground_state": {"method": "r²SCAN", "program": "dft", "energy_above_hull_meV_per_atom": 0, "magnetic_order": "none"}, "notes_on_the_results": {"notes": ["Relaxing moves the nearest atoms: 3 P by 0.03 Å inwards on average.", "A learned potential (PET-OMat) gave DFT its first guess, and found no other low minimum by pushing the atoms around this vacancy.", "The remaining notes are on the crystal's structure and ground state.", "The ground state's bands, in r²SCAN, touch or overlap only slightly, and that functional can close a real gap."]}, "run_times": {"this_property": ["The learned potential PET-OMat, relaxations of a supercell with a vacancy (59 atoms, 1 defect position): 48 s on 16 vCPUs (AMD EPYC).", "r²SCAN relaxation in a fixed cell, 2 runs (16 k-points, 5 steps): 61 s (59 atoms) and 64 s (60 atoms) on 16 vCPUs (AMD EPYC).", "r²SCAN single point, 3 runs: from 36 s (59 atoms, 16 k-points) to 3.0 min (59 atoms, 120 k-points) on 16 vCPUs (AMD EPYC), summing to 4.4 min.", "r²SCAN single point (12 atoms, 80 k-points): 12 s on 4 vCPUs (AMD EPYC).", "Together these used 2.0 vCPU-hours.", "Its runs, timed or not, include those on the perfect crystal, but not any shared ones behind its element's energy."]}}